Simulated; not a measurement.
{"formula": "SrMn3O6", "space_group": "Cc", "property": "electric field gradients and quadrupole couplings", "method": {"name": "r²SCAN+U (U = 1.7 eV on Mn)", "program": "dft", "known_error": "In our tests on 74 crystals, none a known magnet or with a U, 83 quadrupole couplings lay typically 10% from the measured ones, but small ones can be far off, and in four salts with nearly degenerate d orbitals Fe's Mössbauer splittings were mostly 1.6 to 3 times too large."}, "notes": ["The gradients are for atoms at rest. Vzz is the tensor's principal value of largest size. A coupling is the size of eQVzz/h, for the isotope's tabulated quadrupole moment Q (Stone, IAEA, INDC(NDS)-0833, 2021). A site's number counts its element's sites in the structure's order.", "The gradients are those of the magnetic state, whose order, uneven filling of the orbitals or slight distortion can give a site a gradient or an asymmetry that the structure's symmetry forbids. Where it makes a site's atoms differ, the largest is given. An NQR line leaves out the hyperfine field of that order, which would split it.", "The remaining notes are on the crystal's structure and ground state.", "In our tests on oxides, the gap in r²SCAN with a U missed measured ones by 0.5 eV on average, and was about as often too wide as too narrow.", "r²SCAN+U can choose the wrong magnetic order, or give one to a crystal that really has none.", "With a U, an order of the d orbitals can distort a crystal far more than it really does."], "caution": "Some of these results are doubtful; see the notes after them.", "structure": {"cell": {"a": 7.335, "b": 13.495, "c": 4.934, "beta": 92.43}, "sites": [["Sr", "4a", 0, 0.2165, 0], ["Mn", "4a", 0.0076, 0.4098, 0.5474], ["Mn", "4a", 0.1869, 0.0574, 0.4195], ["Mn", "4a", 0.3255, 0.437, 0.9597], ["O", "4a", 0.0196, 0.1535, 0.5234], ["O", "4a", 0.0278, 0.0345, 0.1028], ["O", "4a", 0.189, 0.343, 0.7619], ["O", "4a", 0.1885, 0.4543, 0.3089], ["O", "4a", 0.3194, 0.1531, 0.2428], ["O", "4a", 0.3318, 0.0445, 0.7536]], "relaxed_in": "r²SCAN+U (U = 1.7 eV on Mn)", "starting_structure": "a calculated one from the Alexandria database"}, "values": {"sites": {"Sr": {"Vzz_1e21_V_per_m2": -11.2, "asymmetry": 0.41, "isotope": "87Sr", "quadrupole_coupling_size_MHz": 82.4, "highest_NQR_line_MHz": 13.6}, "Mn1": {"Vzz_1e21_V_per_m2": 7.84, "asymmetry": 0.29, "Vzz_axis": "at 85° to its shortest bond (to O)", "isotope": "55Mn", "quadrupole_coupling_size_MHz": 62.6, "highest_NQR_line_MHz": 18.5}, "Mn2": {"Vzz_1e21_V_per_m2": 3.26, "asymmetry": 0.29, "Vzz_axis": "towards a neighbouring O", "isotope": "55Mn", "quadrupole_coupling_size_MHz": 26.0, "highest_NQR_line_MHz": 7.68}, "Mn3": {"Vzz_1e21_V_per_m2": 2.63, "asymmetry": 0.88, "Vzz_axis": "at 20° to its shortest bond (to O)", "isotope": "55Mn", "quadrupole_coupling_size_MHz": 21.0, "highest_NQR_line_MHz": 5.66}, "O1": {"Vzz_1e21_V_per_m2": -7.12, "asymmetry": 0.64, "isotope": "17O", "quadrupole_coupling_size_MHz": 4.41, "highest_NQR_line_MHz": 1.24}, "O2": {"Vzz_1e21_V_per_m2": -7.97, "asymmetry": 0.49, "isotope": "17O", "quadrupole_coupling_size_MHz": 4.93, "highest_NQR_line_MHz": 1.42}, "O3": {"Vzz_1e21_V_per_m2": -6.58, "asymmetry": 0.7, "isotope": "17O", "quadrupole_coupling_size_MHz": 4.07, "highest_NQR_line_MHz": 1.13}, "O4": {"Vzz_1e21_V_per_m2": -6.87, "asymmetry": 0.42, "isotope": "17O", "quadrupole_coupling_size_MHz": 4.25, "highest_NQR_line_MHz": 1.24}, "O5": {"Vzz_1e21_V_per_m2": -6.55, "asymmetry": 0.96, "isotope": "17O", "quadrupole_coupling_size_MHz": 4.06, "highest_NQR_line_MHz": 1.08}, "O6": {"Vzz_1e21_V_per_m2": -7.16, "asymmetry": 0.47, "isotope": "17O", "quadrupole_coupling_size_MHz": 4.44, "highest_NQR_line_MHz": 1.28}}}, "ground_state": {"method": "r²SCAN+U", "program": "dft", "energy_above_hull_meV_per_atom": 77, "magnetic_order": "ferromagnetic", "kind_of_order_is_decided_in_this_method": false}, "notes_on_the_results": {"notes": ["By Löwdin's projections, Mn1's d orbitals hold 5.04 electrons, and dxy + dx²−y² − (dxz + dyz)/2 − dz² is −0.24, with z along the axis of Vzz; Mn2's d orbitals hold 4.99 electrons, and dxy + dx²−y² − (dxz + dyz)/2 − dz² is +0.04, with z along the axis of Vzz; Mn3's d orbitals hold 5.07 electrons, and dxy + dx²−y² − (dxz + dyz)/2 − dz² is +0.10, with z along the axis of Vzz. These counts move charge from anions to cations, so they compare only between sites with like neighbours, and to about 0.03 electron. A positive imbalance makes Vzz more positive, but uneven p orbitals, which aren't counted, often outweigh it.", "Where the asymmetry is near 1, Vzz's sign and axis say little.", "The remaining notes are on the crystal's structure and ground state.", "The crystal's relaxation began in space group Cmc2_1 with 20 atoms in the primitive cell, and didn't keep that symmetry.", "The gap depends on the magnetic order: on the k-points of the final runs in r²SCAN+U, an order with opposed spins at +4.4 meV per Mn has a gap about 0.4 eV wider than the given order's.", "The electrons with a U may settle in several states, and this is the lowest that a search found in this cell."]}, "run_times": {"this_property": ["r²SCAN+U single point with electric field gradients (20 atoms, 160 k-points, spin-polarised): 83 s on 16 vCPUs (AMD EPYC).", "r²SCAN+U single point (20 atoms, 160 k-points, spin-polarised): 1.9 min on 16 vCPUs (AMD EPYC).", "Together these used 52 vCPU-minutes."]}}